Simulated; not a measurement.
{"formula": "BiBeF5", "space_group": "C2/c", "property": "refractive index and optical absorption", "method": {"name": "r²SCAN with spin–orbit coupling, by independent particles, with the shift that would give HSE06's gap without the coupling, and without excitons, local fields or phonons", "program": "dft", "known_error": "In our tests it missed 15 measured gaps of compounds of Tl, Pb or Bi by 0.4 eV on average, mostly too low, and eight refractive indices were 4% too high."}, "notes": ["Each transition is smeared by 0.1 eV, which limits how well an onset is placed.", "The remaining notes are on the crystal's structure and ground state.", "Without spin–orbit coupling, the gap in r²SCAN of a compound of Pb, Bi or Po can be far wider than the real one, as it is in PbTe and Bi₂Te₃.", "With spin–orbit coupling a gap in r²SCAN is usually too narrow, so it needn't be nearer the real one than the gap without."], "values": {"refractive_index_at_long_wavelengths": 1.57, "electronic_permittivity": 2.47, "refractive_index_at_589_nm": 1.6, "refractive_index_at_589_nm_by_polarisation": {"along b": 1.56, "at 31° from c": 1.57, "at 59° from a": 1.67}, "birefringence_at_long_wavelengths": 0.095, "birefringence_at_589_nm": 0.114, "abbe_number": 28, "onset_of_direct_absorption_at_1_per_μm_eV": 4.75, "onset_above_band_gap_eV": 0.0, "onset_of_direct_absorption_at_10_per_μm_eV": 4.79, "direct_absorption_at_589_nm_per_μm": 0, "efficiency_of_an_ideal_solar_cell_0.5_μm_thick_by_direct_absorption_percent": 0.0}, "structure": {"cell": {"a": 8.34, "b": 7.389, "c": 8.183, "beta": 117.33}, "sites": [["Bi", "4c", 0.25, 0.25, 0], ["Be", "4e", 0, 0.1551, 0.25], ["F", "4e", 0, 0.6573, 0.25], ["F", "8f", 0.1044, 0.2738, 0.1752], ["F", "8f", 0.1358, 0.0331, 0.4091]], "relaxed_in": "r²SCAN", "starting_structure": "a calculated one from the Alexandria database"}, "ground_state": {"method": "r²SCAN", "program": "dft", "energy_above_hull_meV_per_atom": 83, "magnetic_order": "none"}, "notes_on_the_results": {"notes": ["Every transition is moved up by 0.83 eV, which without the coupling would make the least direct gap 5.86 eV, as in HSE06. The coupling narrows r²SCAN's least direct gap by 1.11 eV, to 3.92 eV, which the shift makes 4.75 eV. It narrows r²SCAN's band gap by 1.03 eV, and the same change turns the 5.77 eV in HSE06 into 4.74 eV.", "All polarisations reach 1 per μm together, at 4.75 eV.", "Up to 12 eV, the mean ε₂, smoothed by 0.1 eV, has peaks of 1.9 at 5.0 eV, 1.2 at 6.2 eV, 2.7 at 8.2 eV and 2.2 at 10.0 eV.", "Without the coupling, by the same functional and shift, absorption would reach 1 per μm at 5.86 eV, which is 0.09 eV above its band gap of 5.77 eV; the spread between polarisations would be 0.94 eV; the index at 589 nm would be 1.56; the Abbe number would be 39.6; a film's efficiency would be 0.0%."]}, "run_times": {"this_property": ["r²SCAN single point (14 atoms, 45 k-points): 16 s on 4 vCPUs (Intel Xeon).", "HSE06 single point with band energies (14 atoms, 30 k-points, bands at 6 k-points): 8 s on 16 vCPUs (AMD EPYC).", "r²SCAN+SOC single point with band energies (14 atoms, 45 k-points, with a search for the band edges over many further k-points): 6 s on 16 vCPUs (AMD EPYC).", "r²SCAN+SOC single point with independent-particle optics (14 atoms, 75 k-points, 2,025-point k-mesh for the optics, 198 bands): 15 min on 16 vCPUs (Intel Xeon).", "r²SCAN single point with independent-particle optics (14 atoms, 75 k-points, 2,025-point k-mesh for the optics, 99 bands): 81 s on 16 vCPUs (Intel Xeon).", "r²SCAN single point with independent-particle optics (14 atoms, 80 k-points, 99 bands, k·p interpolation between the k-points): 93 s on 4 vCPUs (Intel Xeon).", "Together these used 4.5 vCPU-hours."]}}